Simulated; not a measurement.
{"formula": "Na2NpTiS4", "space_group": "P2/m", "property": "Bader charges", "method": {"name": "r²SCAN, with Bader's analysis of the density", "program": "our DFT code", "known_error": "In our tests on over 100 crystals, our DFT code's and VASP's mean charges of an element differed by 0.01 e in the median, and by about 0.3 e at most, in perchlorates, where our DFT code's match a calculation with all the electrons."}, "notes": ["A Bader charge is not an oxidation state: in a salt it's usually smaller, and in an alloy it also counts how the atoms share the space.", "Our own script averages the atoms' charges, and gives any maximum of the density on a bond between two like atoms of a non-metal or metalloid to those atoms.", "The values leave out spin–orbit coupling.", "The remaining notes are on the crystal's structure and ground state.", "A partly filled 5f shell has several states in r²SCAN, and a calculation can end in one that is up to 0.1 eV per atom above the lowest, with another gap and another ranking of the magnetic orders.", "The ground state's moments on neptunium are the spins alone, without the orbital moments that spin–orbit coupling brings. The real moments on neptunium, and their order, may be quite different, or they may vanish.", "r²SCAN puts the filled 5f levels of neptunium too high and the empty ones too low, so the real gap may be much wider than r²SCAN's.", "The ground state's two gaps alone don't show whether spin–orbit coupling has inverted the bands.", "r²SCAN can choose the wrong magnetic order, or give one to a crystal that really has none."], "caution": "The crystal's structure or ground state is in some doubt; see the notes after the results.", "values": {"mean_charges_e": {"Na": 0.86, "Np": 1.92, "Ti": 1.62, "S": -1.32}, "mean_basin_volumes_Å3": {"Na": 9.1, "Np": 19.2, "Ti": 11.1, "S": 30.0}}, "structure": {"cell": {"a": 6.569, "b": 3.868, "c": 6.998, "beta": 108.54}, "sites": [["Na", "1a", 0, 0, 0], ["Na", "1e", 0.5, 0.5, 0], ["Np", "1f", 0, 0.5, 0.5], ["Ti", "1g", 0.5, 0, 0.5], ["S", "2m", 0.2569, 0, 0.7304], ["S", "2n", 0.2785, 0.5, 0.2865]], "relaxed_in": "r²SCAN", "starting_structure": "a calculated one from the Alexandria database"}, "ground_state": {"method": "r²SCAN", "program": "our DFT code", "energy_above_hull_meV_per_atom": 45, "magnetic_order": "antiferromagnetic", "kind_of_order_is_decided_in_this_method": false}, "notes_on_the_results": {"notes": ["The remaining notes are on the crystal's structure and ground state.", "The magnetic order is undecided, since the lowest states are too close to rank with confidence.", "The gap depends on the order: in r²SCAN and on the same k-points, another state, with a net moment of 5.0 μB per formula unit, has a gap that is 0.08 eV narrower."]}, "run_times": {"this_property": ["Our DFT code, r²SCAN single point with Bader charges (16 atoms, 192 k-points, spin-polarised): 28 s on 16 vCPUs (AMD EPYC)."]}}